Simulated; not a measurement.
{"formula": "SnGe3", "space_group": "P-4m2", "property": "dilute substitutional solute", "of": {"solute": "B", "on_the_site_of": "Ge"}, "method": {"name": "r²SCAN supercell, relaxed in a fixed cell and corrected for its strain", "program": "dft", "known_error": "In pure non-magnetic metals, plain r²SCAN missed 22 measured heats of solution by 0.13 eV on average and up to 0.5, 32 changes of volume by 0.6 Å³ and up to 3.8, with transition metals' the worst, and 18 bindings with a vacancy by 0.07 eV and up to 0.2, and all three heats at saturation were 0.3 to 0.7 eV too high; no compound was checked."}, "notes": ["One atom of B took the place of one of Ge in a supercell of 48 atoms that repeats every 11.1 Å, and the atoms were relaxed in the fixed cell. Each of two unlike sites was calculated.", "No site between the atoms was calculated, and B usually prefers one in a metal. Each relaxation kept its starting symmetry, so a lower form with less would have been missed. Zero-point motion and the entropy of vibrations are left out.", "An element's sites are numbered in the order in which the structure lists them.", "The values leave out spin–orbit coupling.", "The remaining notes are on the crystal's structure and ground state.", "r²SCAN puts grey tin, the reference for Sn, about 0.1 eV per atom too far below white tin, the metal (against the real difference in Mehl et al., arXiv:2010.07168). So a metal's formation energy can be about 0.1 eV too high for each Sn atom, as our fit to measured intermetallics also finds, with a wide scatter. That changes its energy above the hull only where elemental Sn is a competing phase."], "caution": "Some of these results are doubtful; see the notes after them.", "values": {"replaces": "Ge", "site": ["Ge", "2g", 0, 0.5, 0.2675], "heat_of_solution_from_its_element_eV": 1.1, "chemical_potential_of_the_replaced_atom_for_that_heat_from_its_element_eV": 0.0, "heat_of_solution_at_saturation_eV": 1.12, "change_of_volume_Å3_per_solute_atom": -25.1}, "structure": {"cell": {"a": 4.17, "c": 5.929}, "sites": [["Sn", "1a", 0, 0, 0], ["Ge", "1c", 0.5, 0.5, 0.5], ["Ge", "2g", 0, 0.5, 0.2675]], "relaxed_in": "r²SCAN", "starting_structure": "an ordered model of a disordered alloy, made by putting other elements into a structure from the Materials Project or the Crystallography Open Database and relaxing it with the learned potential PET-OMat"}, "ground_state": {"method": "r²SCAN", "program": "dft", "energy_above_hull_meV_per_atom": 48, "magnetic_order": "none"}, "notes_on_the_results": {"notes": ["Its heat of solution on Ge2 is 1.10 eV, counted from α-rhombohedral B (space group R-3m). That is for the growth of the host that favours the solute most, with a chemical potential, counted from the element at 0 K, of 0.00 eV for Ge, in equilibrium with elemental Sn. It would be 1.25 eV on Ge1. At saturation the heat on Ge2 is 1.12 eV, with chemical potentials, counted from the elements at 0 K, of −0.02 eV for B and 0.00 eV for Ge, in equilibrium with elemental Sn and solid GeB₃ (structure by analogy). That heat depends on how stable solid GeB₃ really is, for which only a predicted structure was used. The higher that is, the less dissolves there. The other elements' sites weren't calculated, and may be cheaper. The host lies 48 meV per atom above its competing phases, which set the chemical potentials. Its own atoms' are on average that much higher, and one element's may be several times that, which would shift the heats.", "Relaxing moves the nearest atoms: 2 Ge by 0.32 Å inwards on average; 2 Sn by 0.30 Å inwards on average. By the cell's stress and the host's bulk modulus, each atom of B would shrink the crystal by 25.1 Å³, or 97% of a mean atom's volume. For the fixed cell's strain, 0.06 eV has been taken off its energy there. For so large a misfit, larger cells changed the heats by up to 0.2 eV in our tests. No moment was put on the solute.", "Only the neutral solute was calculated. The host's bands only touch or overlap slightly, so the real crystal may have a gap, and a charged solute may then cost less.", "The remaining notes are on the crystal's structure and ground state.", "The ground state's bands, in r²SCAN, touch or overlap only slightly, and that functional can close a real gap."]}, "run_times": {"this_property": ["Choice of a supercell: 2 s on 16 vCPUs (AMD EPYC).", "r²SCAN single point (4 atoms, 1,680 k-points): 70 s on 4 vCPUs (AMD EPYC).", "r²SCAN single point, 4 runs: from 23 s (4 atoms, 1,680 k-points) to 5.2 min (48 atoms, 140 k-points) on 16 vCPUs (AMD EPYC), summing to 11 min.", "r²SCAN relaxation in a fixed cell, 4 runs (48 atoms, 12 k-points): from 38 s (4 steps) to 61 s (6 steps) on 16 vCPUs (AMD EPYC), summing to 3.4 min.", "Together these used 3.9 vCPU-hours.", "Its runs, timed or not, include those on the perfect crystal, but not any shared ones behind its elements' energies and its competing phases."]}}